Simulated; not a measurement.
{"formula": "Ba3ZnNb2O9", "space_group": "P-3m1", "property": "band gap", "method": {"name": "HSE06, without phonons or spin–orbit coupling, but for the values that name the coupling", "program": "dft", "known_error": "In our tests on 35 oxides of early transition metals to which it gave over 4 eV, HSE06's gap was always wider than the measured one, mostly an edge of absorption, by 1.0 eV on average."}, "notes": ["HSE06's band edges were sought on its k-mesh, at points where the ground state's bands lie at or near their edges, and where its own levels pointed to a narrower gap. So a place that symmetry doesn't fix is usually taken from those bands, and is only rough.", "Coordinates of k are in the reciprocal axes of the conventional cell."], "structure": {"cell": {"a": 5.789, "c": 7.11}, "sites": [["Ba", "1a", 0, 0, 0], ["Ba", "2d", "1/3", "2/3", 0.3353], ["Zn", "1b", 0, 0, 0.5], ["Nb", "2d", "1/3", "2/3", 0.8227], ["O", "3e", 0.5, 0, 0], ["O", "6i", 0.1722, 0.8278, 0.6757]], "relaxed_in": "r²SCAN", "starting_structure": "a calculated one from the Materials Project"}, "values": {"band_gap_eV": 4.35, "gap_type": "indirect", "valence_top_at": "A", "conduction_bottom_at": "Γ", "least_direct_gap_eV": 4.57, "least_direct_gap_at": "near k = (0, 0, 0.19)", "band_gap_with_spin_orbit_eV": 4.33}, "ground_state": {"method": "r²SCAN", "program": "dft", "energy_above_hull_meV_per_atom": 0, "band_gap_eV": 3.36, "magnetic_order": "none"}, "notes_on_the_results": {"notes": ["The gap with spin–orbit coupling is HSE06's, less the 0.02 eV that the coupling takes from the gap in r²SCAN on this structure."]}, "run_times": {"this_property": ["HSE06 single point with band energies (15 atoms, 36 k-points, bands at 2 k-points): 42 s on 16 vCPUs (AMD EPYC).", "r²SCAN+SOC single point with band energies (15 atoms, 4×4×4 k-mesh, with a search for the band edges): 2.9 min on 16 vCPUs (AMD EPYC).", "Together these used 57 vCPU-minutes.", "Of these, the runs added for a study of the band edges with spin–orbit coupling used 46 vCPU-minutes."]}}